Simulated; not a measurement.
{"formula": "Zr2Cu", "space_group": "I4/mmm", "property": "phonon spectrum", "method": {"name": "harmonic phonons by finite displacements in r²SCAN", "program": "The DFT code for the forces and phonopy 4.13 for the interpolation, with our own scripts for the force constants and sums", "known_error": "In our tests on crystals that r²SCAN makes metals without moments, the entropy at 298 K was typically 2% from the measured one and at worst 13% too low (13 crystals), the highest optical frequency at Γ, without any longitudinal shift, typically 4% and at worst 14% (14), and the zone's boundary wasn't tested."}, "notes": ["The force constants are from frozen waves at 13 distinct wavevectors, on a superlattice that is at least 12 Å across. The softest waves were calculated again with more k-points.", "The electrons are smeared by 0.15 eV, which weakens any anomaly that comes from the Fermi surface.", "The sums over the modes are given whether or not the crystal survives to each temperature, and leave out anharmonicity, thermal expansion and the electrons' part.", "The k-points can move a metal's low modes far: in our tests a denser mesh raised one by half in one metal, and made a large imaginary one real in another.", "An instability that the Fermi surface causes between the calculated wavevectors could be missed, as could a weak one to a uniform strain.", "The Debye temperature is that of a Debye spectrum with the same mean frequency, and can lie far from the usual one, which rests on the sound waves.", "The dispersion's lines are in the reciprocal axes of the conventional cell, and run from Γ up to the wave that doubles the primitive cell. A point with * is interpolated, which is least sure for the lowest branches, and can make a real mode imaginary.", "Wavevectors q are in the reciprocal axes of the conventional cell."], "caution": "The crystal's structure or ground state is in some doubt; see the notes after the results.", "structure": {"cell": {"a": 3.218, "c": 11.191}, "sites": [["Zr", "4e", 0, 0, 0.3463], ["Cu", "2a", 0, 0, 0]], "relaxed_in": "r²SCAN", "starting_structure": "a measured one from the Crystallography Open Database"}, "values": {"has_imaginary_modes": false, "highest_frequency_cm-1": 214, "optical_frequencies_at_gamma_cm-1": [126, 142, 142, 156, 156, 214], "frequencies_at_zone_boundary_cm-1": {"q = (1/2, 0, 1/2)": [21, 91, 97, 112, 124, 130, 170, 206, 210], "q = (1/2, 1/2, 0)": [66, 74, 110, 142, 173, 186, 189, 204, 209], "q = (0, 0, 1)": [77, 77, 96, 96, 97, 124, 172, 172, 198]}, "dispersion_cm-1": {"(ζ, 0, 0)": {"ζ = 0": [0, 0, 0, 126, 142, 142, 156, 156, 214], "ζ = 1/4*": [62, 74, 97, 98, 138, 140, 143, 195, 211], "ζ = 1/2": [49, 70, 99, 111, 124, 146, 161, 206, 212], "ζ = 3/4*": [49, 52, 75, 101, 153, 155, 165, 188, 191], "ζ = 1": [77, 77, 96, 96, 97, 124, 172, 172, 198]}, "(ζ, ζ, 0)": {"ζ = 0": [0, 0, 0, 126, 142, 142, 156, 156, 214], "ζ = 1/8*": [50, 51, 87, 97, 134, 144, 165, 173, 212], "ζ = 1/4": [60, 78, 100, 103, 155, 161, 182, 185, 203], "ζ = 3/8*": [76, 78, 97, 126, 177, 180, 188, 198, 204], "ζ = 1/2": [66, 74, 110, 142, 173, 186, 189, 204, 209]}, "(0, 0, ζ)": {"ζ = 0": [0, 0, 0, 126, 142, 142, 156, 156, 214], "ζ = 1/4*": [23, 23, 34, 126, 135, 135, 161, 161, 211], "ζ = 1/2": [45, 45, 65, 123, 123, 127, 167, 167, 206], "ζ = 3/4*": [64, 64, 88, 107, 107, 126, 171, 171, 200], "ζ = 1": [77, 77, 96, 96, 97, 124, 172, 172, 198]}}, "density_of_states": {"bin_width_cm-1": 20, "percent_of_modes": [0, 2, 7, 10, 11, 11, 11, 10, 15, 12, 12]}, "mean_frequency_cm-1": 135, "mean_frequency_by_element_cm-1": {"Zr": 151, "Cu": 102}, "debye_temperature_of_the_mean_frequency_K": 259, "widest_gap_cm-1": 0, "zero_point_energy_meV_per_atom": 25.1, "vibrational_free_energy_meV_per_atom": {"50 K": 24, "100 K": 19, "200 K": -4, "298 K": -38, "600 K": -188, "1000 K": -446}, "vibrational_entropy_J_per_K_mol_atoms": {"50 K": 4.8, "100 K": 14.4, "200 K": 28.9, "298 K": 38.3, "600 K": 55.4, "1000 K": 68.0}, "isochoric_heat_capacity_J_per_K_mol_atoms": {"50 K": 9.3, "100 K": 18.1, "200 K": 22.9, "298 K": 24.0, "600 K": 24.7, "1000 K": 24.9}, "isochoric_specific_heat_at_298_K_J_per_g_K": 0.292, "mean_on_site_force_constant_N_per_m": {"Zr": 135, "Cu": 45}, "rms_displacement_along_one_axis_at_298_K_Å": {"Zr": 0.081, "Cu": 0.134}, "rms_displacement_along_one_axis_at_0_K_Å": {"Zr": 0.038, "Cu": 0.055}, "rms_displacement_by_axis_at_298_K_Å": {"Zr": {"c": 0.085, "perpendicular to c": 0.079}, "Cu": {"c": 0.129, "perpendicular to c": 0.136}}}, "ground_state": {"method": "r²SCAN", "program": "dft", "energy_above_hull_meV_per_atom": 0, "magnetic_order": "none"}, "notes_on_the_results": {"notes": ["The zone's boundary is listed only where a wave doubles the cell. The softest mode there has 73% of its kinetic energy on Cu and 27% on Zr. Cu moves furthest.", "The spectrum has no gap wider than 6 cm⁻¹.", "The remaining notes are on the crystal's structure and ground state.", "Learned potentials relaxed some other structures of this formula and put them higher, and DFT didn't calculate them, so one may still be lower."]}, "run_times": {"this_property": ["r²SCAN single point, 2 runs (3 atoms): 16 s (4,096 k-points) and 35 s (9,216 k-points) on 4 vCPUs (AMD EPYC).", "r²SCAN single point, 39 runs: from 22 s (3 atoms, 4,096 k-points) to 2.0 min (12 atoms, 1,024 k-points) on 16 vCPUs, summing to 47 min.", "phonopy, phonon spectrum and thermal properties from given force constants (3 atoms): 2 s on 4 vCPUs (AMD EPYC).", "phonopy, phonon density of states from given force constants (3 atoms): 2 s on 4 vCPUs (AMD EPYC).", "phonopy, phonon dispersion from given force constants (3 atoms): 2 s on 4 vCPUs (AMD EPYC).", "Together these used 13 vCPU-hours."]}}